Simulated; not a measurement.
{"formula": "Sc5P4Se", "space_group": "I4/m", "property": "optical response and colour of a metal", "method": {"name": "r²SCAN", "program": "dft", "known_error": "In our tests on 21 metals, its reflectance near 633 nm missed the measured one by 4 percentage points in the median, but by 19 to 28 in copper, TiN and AuAl₂, and in an earlier test by 38 in VN."}, "notes": ["The spectrum is that of independent particles, without local fields or spin–orbit coupling. The free electrons' damping isn't calculated, but taken as 0.1 eV. The transitions between bands are smeared by 0.1 eV, and their lifetimes, which would smooth peaks and dips, are left out.", "A reflectance is a flat surface's at normal incidence, and the colour is that of its mirror reflection in daylight. They and ε are means over polarisations. The film is free-standing and has that mean ε, and the sunlight is AM1.5G. The sphere is far smaller than the wavelength, and a value for a range is a mean over photon energy.", "The lowest plasmon is taken as the first energy at which ε₁ rises through zero with an ε₂ under 2, or under 5 if that zero is sharp. The strongest peak of energy loss can lie far higher."], "structure": {"cell": {"a": 8.452, "c": 5.339}, "sites": [["Sc", "2a", 0, 0, 0], ["Sc", "8h", 0.1899, 0.3963, 0], ["P", "8h", 0.1025, 0.7016, 0], ["Se", "2b", 0, 0, 0.5]], "relaxed_in": "r²SCAN", "starting_structure": "a calculated one from the Alexandria database"}, "values": {"unscreened_plasma_energy_of_free_electrons_eV": 3.66, "least_unscreened_plasma_energy_over_polarisations_eV": 3.6, "polarisation_of_plasmon_and_onset": "none, as they are those of the mean ε", "lowest_plasmon_eV": 0.95, "interband_onset_eV": null, "width_of_clear_window_above_plasmon_eV": 0.0, "reflectance_percent": {"450 nm": 38, "550 nm": 38, "633 nm": 36, "650 nm": 36}, "permittivity_at_633_nm": {"ε1": 9.8, "ε2": 9.6}, "interband_ε2": {"0.5 eV": 1.9, "0.75 eV": 1.2, "1 eV": 1.3, "1.25 eV": 3.8, "1.5 eV": 8.0, "2 eV": 9.7, "3 eV": 11, "5 eV": 9.5}, "colour_CIELAB": {"L*": 68, "a*": -2, "b*": 0, "C*": 2}, "sunlight_absorbed_by_an_opaque_piece_percent": 61, "daylight_through_a_10_nm_film_percent": 36, "width_of_hyperbolic_range_eV": 0.0, "absorption_of_a_small_sphere_in_water_um2_per_um3": {"400 to 700 nm": 12, "700 to 1350 nm": 5.8}, "mean_interband_ε2_from_800_to_2500_nm": 3.1}, "ground_state": {"method": "r²SCAN", "program": "dft", "energy_above_hull_meV_per_atom": 4, "magnetic_order": "none"}, "notes_on_the_results": {"notes": ["The free electrons' plasma energy is 3.66 eV (3.6 across c and 3.8 along c). With the transitions between bands, the lowest plasmon lies at 0.95 eV, where the mean ε₁ rises through zero and ε₂, with the free electrons' part, is 2.6. With such a loss a zero counts only if its width is under a fifth of its energy, and this one's width is 0.12 eV, which depends on the assumed damping. By axis, the lowest plasmons are: 0.95 eV across c and 0.94 eV along c.", "Up to 8 eV, the mean ε₂ of the transitions between bands has a local peak of 11 at 2.4 eV. It is already over 1 at 0.3 eV, the lowest energy that is looked at, so no onset is given. It is over 1 at the plasmon, so no clear window, in which it would stay under 1, opens there.", "Between 0.5 and 5 eV, a small sphere of it in water absorbs with its most prominent peak at 0.88 eV, where its cross-section for each volume is 33 μm² per μm³ and ε is −3.0 + 2.4i for the polarisation that absorbs most. By 5 eV that cross-section has risen further, to 45. The sphere's plasmon needs ε₁ near −3.5 and a small ε₂.", "From 6.85 eV to 7.07 eV, ε₁ is negative for one polarisation and positive for another. But to count as hyperbolic it has to be larger in size than ε₂ in both, and no such range is 0.05 eV wide. Within that stretch it comes nearest at 6.98 eV, where ε is −0.27 + 6.1i across c and 0.29 + 6.7i along c."]}, "run_times": {"this_property": ["r²SCAN single point with independent-particle optics (10 atoms, 320 k-points, 80-point k-mesh for the optics, 129 bands, k·p interpolation between the k-points): 62 s on 4 vCPUs (AMD EPYC)."]}}